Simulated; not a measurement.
{"formula": "Ba(ClO3)2·H2O", "space_group": "C2/c", "property": "point defect", "of": {"defect": "interstitial Li"}, "method": {"name": "r²SCAN supercell at one k-point, searched from several starting structures in PBEsol, corrected for its size, and set against HSE06's band edges", "program": "VASP 6.6.1, with our DFT code for the band edges and the permittivity, and pydefect 0.10.1 for the correction"}, "notes": ["Charges from +1 to −3 were calculated, in a supercell of 96 atoms whose images lie 11.9 Å apart. There, at one mean-value k-point, away from Γ, VASP relaxed eleven defect structures with PBEsol, and then, with r²SCAN, the best at each charge that the defect held. A relaxation stops, often at its first step in the second functional, once it is predicted to gain under 4 meV more in the first or 8 meV in the second, and that gain is counted. One that runs out of steps may have up to 50 meV left. The size correction (after Kumagai and Oba) uses a static permittivity of 6.2 to 7.9 by axis.", "Only its likeliest places were calculated, so a lower one may have been missed. Only the nearest neighbours are listed, so longer bonds may be left out. HSE06 often makes so wide a gap too narrow, by a few tenths of an eV or, in the widest, by over 2 eV, so levels may lie further from one edge or both than is given, and one just inside the true gap may be missed. The edges' error also passes into the formation energies of charged states, and of those with a shallow or localised carrier.", "The remaining notes are on the crystal's structure and ground state.", "The gap in r²SCAN is typically 20 to 30% too narrow, by our tests."], "caution": "Some of these results are doubtful; see the notes after them.", "structure": {"cell": {"a": 12.572, "b": 7.858, "c": 8.922, "beta": 131.6}, "sites": [["Ba", "4e", 0, 0.1441, 0.25], ["H", "8f", 0.0419, 0.2715, 0.8651], ["Cl", "8f", 0.1953, 0.4755, 0.6928], ["O", "4e", 0, 0.8008, 0.25], ["O", "8f", 0.1153, 0.3605, 0.1191], ["O", "8f", 0.1523, 0.0174, 0.6364], ["O", "8f", 0.191, 0.4106, 0.5306]], "relaxed_in": "r²SCAN", "starting_structure": "a measured one from the Crystallography Open Database"}, "values": {"host_band_gap_eV": 7.1, "stable_charges": [1], "further_charges_may_be_stable": true, "transition_levels": [], "formation_energy_with_fermi_level_at_valence_band_top_eV": {"+1": -2.11}, "formation_energy_with_fermi_level_in_mid_gap_eV": 1.44, "growth_for_these_energies": {"chemical_potentials_from_elements_at_0_K_eV": {"Li": -3.4}, "in_equilibrium_with": ["the phases into which the crystal would decompose, in its place", "solid BaCl₂ from the Materials Project", "solid BaCl₂·2H₂O from the Materials Project", "solid LiOH·H₂O from the Materials Project", "solid Ba(OH)Cl·2H₂O from the Materials Project"]}}, "ground_state": {"method": "r²SCAN", "program": "our DFT code", "energy_above_hull_meV_per_atom": 97, "magnetic_order": "none"}, "notes_on_the_results": {"notes": ["Aligned by the mean electrostatic potential, HSE06's valence-band top lies 0.79 eV below r²SCAN's, and its conduction-band bottom 0.47 eV above r²SCAN's, whose gap is 5.84 eV with the supercell's settings. Unless it is said below, a deep level stays put while those edges move, so its depth changes by that edge's shift.", "At a charge of +1, it has 4 O at 1.94 to 2.08 Å, and one H atom has moved 1.2 Å away from it. At a charge of −1, it has 3 O at 1.82 to 1.99 Å and 1 H at 1.84 Å, and one H atom has moved 1.2 Å away from it. At a charge of −2, with one unpaired electron and 76% of the atoms' spin on one O, it has 2 H at 1.82 to 2.36 Å, 3 O at 1.87 to 1.96 Å and 1 Cl at 2.37 Å, and one H atom has moved 1.1 Å away from it. At a charge of −3, it has 4 O at 1.90 to 2.16 Å and 2 H at 1.98 to 2.18 Å, and one H atom has moved 1.0 Å off its site.", "By these energies the crystal can't form from Cl₂, H₂ and O₂ at 1000 K and 1 bar (−1.20 eV for Cl, −0.71 eV for H and −1.10 eV for O), so, of the growths that its competing phases allow, the one that needs the least of those gases is taken, whether or not it is the best. These energies put the crystal 82 meV per atom above its competing phases of other formulas, so it is taken as level with them, which narrows the chemical potentials' range or fixes them. From its element at 0 K, whatever else that would form, it costs 3.40 eV less.", "The following capture's numbers are only for information, and aren't settled, since the energy of one of its two charges isn't. At a charge of −1 the defect can capture a hole from the valence-band top, which frees 3.63 eV. The atoms then rearrange, by 13.2 amu^½ Å in mass-weighted distance, and give 1.74 eV to phonons, so the emission peaks at 1.89 eV. Of that relaxation, 0.40 eV is the correction for the cell's size, mostly for the ions' polarisation beyond it. The motion and its forces are only those within the cell. An atom moves by 1.5 Å or more, so that distance is too long if a like site lies nearer. By the forces that set off that motion, the phonons' mean energy is 40 meV, and so the Huang–Rhys factor is 43. That makes the band 0.62 eV wide at half its height in the cold, and 0.77 eV at 300 K. The two states' parabolas cross 0.51 eV up, which is the classical barrier to capture without light. Any error in HSE06's gap passes into these energies. This capture is at the level (0/−1), 3.63 eV above the valence-band top and 3.47 eV below the conduction-band bottom. That isn't among the levels above, since the state at a charge of 0 misses being stable by 0.38 eV where it comes nearest. In that state, with one unpaired electron and 75% of the atoms' spin on one O and one Cl, it has 4 O at 1.81 to 2.16 Å, and one H atom has moved 1.7 Å away from it.", "At a charge of −1 or −2 or −3 the defect has more electrons than its kind usually holds. The extra electrons may be trapped on the host's atoms beside it, and no run shows whether they would be lower if trapped far away.", "A charge more negative than 0 would be unusual for this defect, and isn't counted. Whether a charge more negative than +1 is stable isn't known, since that turns on an energy that this method can't give.", "These numbers aren't settled, and are only for information. With the Fermi level at the valence-band top, the formation energy came out at 2.29 eV at a charge of 0, 5.92 eV at −1, 10.49 eV at −2 and 16.27 eV at −3. Counted from the valence-band top, the runs put the level (+1/−1) at 4.02 eV, the level (−1/−2) at 4.57 eV and the level (−2/−3) at 5.78 eV.", "With the Fermi level less than 2.11 eV above the valence-band top its energy is below zero, so it would form until it had pushed the Fermi level back. No growth is in equilibrium with so unstable a crystal. Its own atoms' chemical potentials are on average 0.08 eV higher than those that are used, and one element's may be many times that, which would shift the formation energies, but not the levels."], "on_the_method": {"known_error": "This sort of defect wasn't checked systematically, but donors' levels deeper than 0.1 eV were 0.4 eV from measured ones on average, and anion vacancies' 0.6 eV; formation energies were 0.5 eV off for Schottky and Frenkel pairs, nearly all in halides, and a like calculation of neutral oxygen vacancies was 0.8 eV off."}}, "run_times": {"this_property": ["Our DFT code, r²SCAN single point (24 atoms, 3×3×3 k-mesh): 10 s on 4 vCPUs (Intel Xeon).", "Our DFT code, HSE06 single point with band energies (24 atoms, 16 k-points, bands at 4 k-points): 65 s on 16 vCPUs (AMD EPYC).", "Our DFT code, r²SCAN single point with band energies (24 atoms, 60 k-points, bands at 4 k-points): 9 s on 16 vCPUs (Intel Xeon).", "Our DFT code, r²SCAN DFPT Γ-point phonons, permittivity and Born charges with their ground state (24 atoms, 3×3×3 k-mesh, further k-points of its own for the field's response): 28 s on 16 vCPUs (AMD EPYC).", "pydefect, finite-size charge corrections, 15 runs: 2 to 3 s each on 4 vCPUs (AMD EPYC), summing to 36 s.", "Its runs, timed or not, include those on the perfect crystal, and any on an element, but not those behind its hull of competing phases."]}}